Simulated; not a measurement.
{"formula": "VSbSe4", "space_group": "C2/m", "property": "orbital make-up of the electronic states", "method": {"name": "r²SCAN+rVV10, with Löwdin's projections of the states", "program": "our DFT code", "known_error": "In our tests on 61 crystals, our DFT code and VASP agreed within 0.05 eV on a centre and 1 point on a share nine times in ten, but another choice of orbitals often changes a share by 10 to 60% of itself, and typically moves a centre by 0.1 eV, or by 0.3 for an early metal's d and 0.7 for a metal's p."}, "notes": ["Our DFT code projects the states on free atoms' orbitals, made orthogonal by Löwdin's method, and our own script averages over energy, so counts and shares are approximate.", "A shell's centre is the mean energy of the middle 80% of its filled states, over all its element's atoms, and its marks are the means around their 10% and 90% points. Its count includes its share of the bonds, so a formally empty shell has one too.", "Energies are from the valence-band top, and states are counted down to −17 eV. A shell may have gaps between its marks, so its centre is a mean and needn't be a level. Weight in a distant band can pull a mark far out, and the centre too.", "The shares of the highest filled and the lowest empty state are means over any states that are degenerate with them. Those within 0.3 eV can differ, since a flatter band nearby can outweigh that state.", "The rest of the states lies in shells that aren't named, such as most elements' outer s, or in no orbital, as between the atoms. Most metals' empty p shells aren't projected on, so their neighbours' counts and shares take in part of that weight.", "These states are calculated without spin–orbit coupling, which would split Sb 5p and Se 4p, and could mix or swap the make-up of the band edges.", "The remaining notes are on the crystal's structure and ground state.", "The ground state's two gaps alone don't show whether spin–orbit coupling has inverted the bands.", "r²SCAN+rVV10 can choose the wrong magnetic order, or give one to a crystal that really has none."], "caution": "The crystal's structure or ground state is in some doubt; see the notes after the results.", "structure": {"cell": {"a": 12.345, "b": 3.654, "c": 6.561, "beta": 98.95}, "sites": [["V", "2a", 0, 0, 0], ["Sb", "2d", 0, 0.5, 0.5], ["Se", "4i", 0.1262, 0, 0.3465], ["Se", "4i", 0.3808, 0, 0.1223]], "relaxed_in": "r²SCAN+rVV10", "starting_structure": "a calculated one from the Alexandria database"}, "values": {"filled_shells": {"V 3d": {"electrons_per_atom": 3.6, "centre_eV": -1.77, "lower_mark_eV": -4.6, "upper_mark_eV": -0.4}, "Sb 5s": {"electrons_per_atom": 1.6, "centre_eV": -9.77, "lower_mark_eV": -14.5, "upper_mark_eV": -4.6}, "Sb 5p": {"electrons_per_atom": 2.6, "centre_eV": null, "lower_mark_eV": null, "upper_mark_eV": -2.2}, "Se 4p": {"electrons_per_atom": 4.5, "centre_eV": -2.58, "lower_mark_eV": -5.2, "upper_mark_eV": -0.8}}, "shares_within_0.3_eV_of_the_valence_band_top_percent": {"Se 4p": 74, "V 3d": 21, "Sb 5p": 3, "Sb 5s": 1, "the rest": 2}, "shares_within_0.3_eV_of_the_conduction_band_bottom_percent": {"V 3d": 60, "Se 4p": 31, "Sb 5s": 6, "Sb 5p": 1, "the rest": 3}, "shares_of_the_highest_filled_state_percent": {"Se 4p": 96, "Sb 5p": 2, "the rest": 2}, "shares_of_the_lowest_empty_state_percent": {"V 3d": 82, "Se 4p": 13, "Sb 5s": 1, "the rest": 4}}, "ground_state": {"method": "r²SCAN+rVV10", "program": "our DFT code", "energy_above_hull_meV_per_atom": 14, "magnetic_order": "antiferromagnetic"}, "notes_on_the_results": {"notes": ["Part of Sb 5p lies far down, among the s bands, which pull its lower mark down to −13.1 eV, and can pull its centre too, which comes out at −5.49 eV, so neither is given as a value.", "The remaining notes are on the crystal's structure and ground state.", "Calculated moments can open a gap as narrow as this crystal's in one that is really a metal, as r²SCAN's do in TaSe₂, though a real gap may also be wider."]}, "run_times": {"this_property": ["Our DFT code, r²SCAN+rVV10 single point with density of states (12 atoms, 5×5×5 k-mesh, 9×9×9 k-mesh for the density of states, spin-polarised): 84 s on 16 vCPUs (AMD EPYC)."]}}